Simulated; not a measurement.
{"material": "amorphous Co₇₅B₂₀Ni₅", "nominal_atomic_percent": {"B": 20.0, "Co": 75.0, "Ni": 5.0}, "how_its_cells_were_made": "The learned potential PET-OMat-S 1.0 cooled 4 melts of about 100 atoms (starting temperature 2400 to 2700 K) at 67 to 75 K/ps, with its pressure corrected to DFT's, to 45% of their starting temperature, and then to 300 K in a few ps. VASP, in r²SCAN at one k-point, with collinear spin from a ferromagnetic start, then relaxed each glass's atoms and volume at 0 K. So fast a quench leaves more disorder than a real glass has, and the composition may really crystallise or unmix.", "cell": "Number 4 of 4. One cell's values scatter about the glass's.", "atoms_in_the_cell": {"B": 20, "Co": 76, "Ni": 5}, "structure": {"method": "A learned potential's quench, relaxed in r²SCAN by VASP.", "cubic_cell_side_angstrom": 9.96, "positions_angstrom": {"B": [[0.38, 8.33, 8.11], [0.97, 6.74, 0.81], [7.03, 6.91, 7.31], [0.9, 6.19, 5.16], [7.55, 1.58, 3.35], [4.09, 4.88, 0.81], [8.06, 0.04, 9.65], [7.31, 8.31, 9.79], [5.31, 0.33, 8.24], [6.11, 4.15, 4.65], [0.34, 5.0, 0.74], [4.19, 1.73, 3.2], [8.57, 8.94, 5.21], [5.57, 7.83, 0.31], [7.17, 3.85, 8.56], [3.64, 7.68, 7.87], [9.26, 1.36, 6.95], [8.76, 8.77, 2.32], [4.01, 7.15, 2.98], [7.16, 5.23, 1.33]], "Co": [[2.78, 5.55, 5.23], [8.8, 2.69, 8.3], [6.91, 5.8, 5.63], [8.47, 4.43, 0.01], [5.31, 6.22, 1.68], [5.78, 5.11, 7.81], [3.1, 5.29, 2.59], [2.96, 7.39, 1.27], [9.71, 6.4, 9.01], [3.59, 2.98, 1.44], [9.57, 3.42, 6.22], [1.96, 7.25, 8.95], [3.53, 1.67, 5.42], [9.6, 2.19, 3.16], [9.16, 5.3, 4.81], [7.98, 3.4, 4.3], [8.33, 5.16, 7.48], [5.86, 2.2, 4.36], [3.48, 7.81, 4.76], [5.81, 8.22, 8.27], [8.3, 8.33, 8.1], [1.17, 3.95, 4.25], [3.11, 5.53, 7.55], [2.29, 3.49, 6.43], [4.39, 6.41, 9.34], [1.38, 3.46, 1.84], [1.9, 7.55, 6.58], [3.59, 1.49, 7.71], [7.09, 7.82, 1.77], [4.87, 6.84, 6.43], [7.18, 5.54, 3.27], [7.15, 2.05, 9.87], [2.13, 1.64, 3.33], [9.68, 9.89, 3.78], [7.43, 0.61, 7.81], [1.69, 9.17, 0.3], [7.08, 3.28, 6.41], [7.13, 9.56, 3.63], [2.1, 9.55, 7.91], [3.4, 0.56, 1.52], [1.25, 1.77, 7.49], [5.69, 2.57, 8.05], [3.62, 3.68, 8.87], [2.07, 1.66, 9.74], [9.26, 8.58, 0.39], [4.2, 9.23, 6.64], [0.02, 9.56, 6.44], [7.05, 6.36, 9.49], [9.21, 7.17, 6.3], [8.05, 1.06, 5.38], [4.61, 3.91, 6.17], [5.89, 7.61, 3.97], [6.13, 9.85, 0.16], [9.25, 4.42, 2.49], [0.84, 8.04, 4.57], [0.78, 5.35, 6.98], [5.71, 1.0, 6.27], [0.78, 0.69, 1.67], [4.65, 1.66, 9.85], [8.51, 7.47, 3.83], [2.53, 9.11, 3.08], [2.18, 9.8, 5.38], [5.84, 4.12, 0.16], [3.55, 3.52, 4.07], [9.63, 2.46, 0.59], [2.26, 5.24, 0.2], [5.36, 3.92, 2.58], [0.73, 1.7, 5.21], [4.86, 5.62, 4.21], [4.91, 8.79, 2.05], [0.68, 8.15, 2.24], [0.95, 6.02, 3.05], [8.94, 6.44, 1.43], [0.91, 3.78, 8.88], [7.44, 3.11, 1.95], [3.9, 9.09, 9.42]], "Ni": [[8.24, 0.63, 1.64], [5.79, 1.27, 2.12], [6.8, 8.61, 6.0], [9.83, 0.42, 8.86], [4.7, 9.89, 4.21]]}}, "density": {"method": "The volume that VASP's r²SCAN gave after the learned potential's quench.", "known_error": "Against 31 measured amorphous metals it was 3% high on average, and its root-mean-square error in a change was 9%.", "g_per_cm3": 8.38}}